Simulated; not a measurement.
{"formula": "MgRu2O6", "space_group": "P321", "property": "surface energy and work function", "of": {"face": "(1 0 -1 0)", "termination": "O, with 2 O at 0.12 Å and MgRu at 0.87 Å beneath it as cut"}, "method": {"name": "r²SCAN on a slab", "program": "dft", "known_error": "In our r²SCAN tests on four faces of Fe and Ni, work functions were 0.25 to 1.0 eV too low, and Fe's mean surface energy matched measurement; other magnets' are untested."}, "notes": ["The slab was started in the crystal's magnetic order, and no other was tried at the face.", "The surface stress is rough: in our test on one face of a metal, it went from 0.8 to 1.9 N/m with the mesh and the thickness.", "The moments are sizes, for each element's outermost atoms, however deep those lie. Each is within a sphere whose radius is about 0.4 of its atom's shortest bond, so a change in that bond at the face changes the value by that alone.", "The cut breaks 10.8 Ru–O (1.92 to 1.97 Å) and 5.4 Mg–O (2.01 Å) bonds per nm², for the two new faces together.", "The slab is bare and stoichiometric. A learned potential (PET-OMat) chose its cut and starting positions, from which r²SCAN relaxed it. A reconstruction may have been missed, and no other thickness was tried.", "The remaining notes are on the crystal's structure and ground state.", "Without a U, r²SCAN can turn an insulating oxide or halide with moments into a metal.", "r²SCAN can give a metal moments that are too large, or that the real one lacks, and can choose the wrong order."], "caution": "The crystal's structure or ground state is in some doubt; see the notes after the results.", "values": {"surface_energy_J_per_m2": 1.25, "work_function_eV": 5.87, "tensile_surface_stress_averaged_over_directions_N_per_m": -0.2, "outer_atoms_move_out_from_slab_middle_A": {"O": 0.02}, "moment_within_spheres_of_topmost_atoms_μB": {"Ru": 1.05}, "their_moment_within_spheres_in_the_crystal_μB": {"Ru": 1.18}}, "structure": {"cell": {"a": 8.559, "c": 4.312}, "sites": [["Mg", "1a", 0, 0, 0], ["Mg", "2d", "1/3", "2/3", 0.4974], ["Ru", "3e", 0.3438, 0, 0], ["Ru", "3f", 0.6775, 0, 0.5], ["O", "6g", 0.1029, 0.5583, 0.2504], ["O", "6g", 0.1107, 0.2307, 0.2436], ["O", "6g", 0.2157, 0.4357, 0.7435]], "relaxed_in": "r²SCAN", "starting_structure": "a calculated one from the Alexandria database", "slab": {"atoms": 54, "thickness_A": 14.8, "surface_cell": {"a": 4.31, "b": 8.56, "gamma": 90.0}}}, "ground_state": {"method": "r²SCAN", "program": "dft", "energy_above_hull_meV_per_atom": 52, "magnetic_order": "ferrimagnetic"}, "notes_on_the_results": {"notes": ["The remaining notes are on the crystal's structure and ground state.", "The crystal lies 52 meV per atom above another structure of this formula, one from OQMD in space group P4_2/mnm.", "Its opposed Ru moments are equal, as in an antiferromagnet, and it counts as ferrimagnetic only because no symmetry relates their sites.", "The ground state leaves out spin–orbit coupling, which is strong on Ru, and can change or remove the moments, and with them the order and any gap."]}, "run_times": {"this_property": ["The learned potential PET-OMat, first guess at the structure, which DFT may not use (27 atoms): 14 s on 4 vCPUs (AMD EPYC).", "The learned potential PET-OMat, screening and relaxations of candidate slabs, 4 runs: from 83 s (at most 96 atoms, 1 face) to 5.7 min (at most 161 atoms, 7 faces) on 16 vCPUs, summing to 13 min.", "r²SCAN relaxation in a fixed cell, 4 runs (spin-polarised, cell with vacuum): from 4.0 min (81 atoms, 25 k-points, 7 steps) to 15 min (81 atoms, 20 k-points, 10 steps) on 16 vCPUs (Intel Xeon), summing to 37 min.", "r²SCAN single point, 7 runs (spin-polarised): from 2.1 min (27 atoms, 784 k-points) to 14 min (81 atoms, 42 k-points, cell with vacuum) on 16 vCPUs (Intel Xeon), summing to 48 min.", "Together these used 26 vCPU-hours.", "These runs were for 4 cuts of its faces together."]}}